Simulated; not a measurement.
{"formula": "Sc5Mg4Zn", "space_group": "P4/mmm", "property": "Bader charges", "method": {"name": "r²SCAN, with Bader's analysis of the density", "program": "our DFT code", "known_error": "In our tests on over 100 crystals, our DFT code's and VASP's mean charges of an element differed by 0.01 e in the median, and by about 0.3 e at most, in perchlorates, where our DFT code's match a calculation with all the electrons."}, "notes": ["Sites are numbered by element in the order of the structure's list, and are given only where an element's atoms differ by 0.05 e or more.", "A Bader charge is not an oxidation state: in a salt it's usually smaller, and in an alloy it also counts how the atoms share the space.", "Our own script averages the atoms' charges, and gives any maximum of the density on a bond between two like atoms of a non-metal or metalloid to those atoms.", "Electrons between the atoms, as in an electride, count as an atom's unless the density has a maximum there."], "caution": "The crystal's structure or ground state is in some doubt; see the notes after the results.", "structure": {"cell": {"a": 3.491, "c": 18.281}, "sites": [["Sc", "1a", 0, 0, 0], ["Sc", "2g", 0, 0, 0.2061], ["Sc", "2g", 0, 0, 0.4141], ["Mg", "2h", 0.5, 0.5, 0.1031], ["Mg", "2h", 0.5, 0.5, 0.3085], ["Zn", "1d", 0.5, 0.5, 0.5]], "relaxed_in": "r²SCAN", "starting_structure": "a calculated one from the Alexandria database"}, "values": {"mean_charges_e": {"Sc": 1.02, "Mg": -0.76, "Zn": -2.03}, "charges_of_unlike_sites_e": {"Sc1": 0.87, "Sc2": 0.89, "Sc3": 1.22, "Mg1": -0.85, "Mg2": -0.68}, "mean_basin_volumes_Å3": {"Sc": 17.1, "Mg": 26.6, "Zn": 30.9}}, "ground_state": {"method": "r²SCAN", "program": "our DFT code", "energy_above_hull_meV_per_atom": 9, "magnetic_order": "ferrimagnetic", "kind_of_order_is_decided_in_this_method": false}, "notes_on_the_results": {"notes": ["The remaining notes are on the crystal's structure and ground state.", "The magnetic order is undecided, since the lowest states are too close to rank with confidence. DFT often gives a metal weak moments that the real one lacks, so this one's may not be real."]}, "run_times": {"this_property": ["Our DFT code, r²SCAN single point with Bader charges (20 atoms, 196 k-points, spin-polarised): 69 s on 16 vCPUs (AMD EPYC)."]}}